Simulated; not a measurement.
{"material": "amorphous SiO₂/largely crystalline HfO₂ with an oxide layer of 75% Ba and 25% Sr", "family": "dipole layers between amorphous silica and largely crystalline hafnia", "design": {"dopant": "Sr", "codopant": "Ba", "share": 75}, "added_cations_1e14_per_cm2": {"Ba": 5.44, "Sr": 1.81}, "method": "Learned potentials made this structure. NEP89 quenched the two films, and PET-MAD relaxed them, and then, with every mass set to 25 u, melted the middle of the stack at 5000 K, held it at 3200 K for 4.5 ps, cooled it to 1400 K in 9 ps and then to 100 K, and relaxed it. r²SCAN at 500 eV (PAW, Γ point, dipole correction) then relaxed it for up to 12 steps, towards 0.12 eV/Å. Atoms tagged 0 stayed where the potentials put them, and those tagged 2 moved as one body. The undoped stacks' and crystalline oxides' values were calculated beforehand in the DFT code, with the same PAW files. A threshold shift is the vacuum step of a blank, which is the same stack with a layer of HfO₂, less this stack's.", "check_against_measurements": "This method missed its check: for six elements, differences between mean shifts were 0.32 V off, where 0.25 was allowed and predicting no change gives 0.44. That supports a large change's direction, and not its size. The other quantities are unchecked. No measured shift was compared for Ba. Measured with Sr alone, in other stacks: the most negative of five caps of unknown dose (Kirsch et al., Applied Physics Letters, 2008), whose shifts were 0.25 to 0.6 V in size (Sivasubramani et al., VLSI Symposium 2007).", "limits": "There is no silicon channel, gate metal or fixed charge, and the layer was put at the interface by hand. The potentials have no explicit long-range electrostatics. PET-MAD's energies favour large dipoles more than r²SCAN's do, so it probably exaggerates differences between layers. The slab's free faces can set its gap. The melt's height is fixed by an assumed volume for each oxide, which the added thickness mostly repeats.", "note": "This is one small glass. Its step scatters from glass to glass by 0.6 to 1.2 V, depending on the layer, so only the mean of many is a prediction. A state's shares are as the DFT code divides it among the atoms, and another division would give other shares.", "zero_of_the_shifts": "The blank only adds HfO₂ to HfO₂, which should shift nothing, yet its vacuum step lies 0.26 ± 0.05 V from that of the stack with no layer, for an unknown cause. So the zero of these shifts is unsure by about that much, and those from the blank were mostly more negative than the measured ones.", "threshold_shift_of_all_cells_V": {"mean": -1.369, "standard_error": 0.078, "cells": 128, "mean_from_the_stack_with_no_layer": -1.104}, "r2SCAN": {"vacuum_step_hafnia_less_silica_eV": -0.626, "slab_gap_eV": 4.429, "highest_filled_state_shares": {"Si": 0.03, "O": 0.94, "Hf": 0.02, "Ba": 0.02, "Sr": 0.0}, "lowest_empty_state_shares": {"Si": 0.0, "O": 0.4, "Hf": 0.59, "Ba": 0.01, "Sr": 0.0}, "threshold_shift_V": -0.853, "largest_force_left_eV_per_angstrom": 0.096, "dopants": {"Ba": {"effective_coordination_number": 5.92, "oxygen_bond_angstrom": 2.735, "share_of_its_oxygens_on_Si": 0.52, "share_of_its_oxygens_on_Hf": 0.58}, "Sr": {"effective_coordination_number": 5.09, "oxygen_bond_angstrom": 2.505, "share_of_its_oxygens_on_Si": 0.36, "share_of_its_oxygens_on_Hf": 0.73}}, "Si_O_Si_bridges": 42, "oxygens_on_one_Si": 12, "O_O_bonds": 0}, "structure_from_the_learned_potentials": {"cell_angstrom": [10.5, 10.5, 30.0], "elements": "Si O Si O O O O O O Si O O Si O O O Si O O O Si O O O Si O O O O O Si O Si Si Si Si Si Si O O O O O Si Si O O O Si O O Si O Si Si O O Si O Si O O O O Si O O O O O Si O O Hf O O O O O O O O Hf Hf O Hf O O Hf O O O O O O O O O Hf Hf Hf Hf Hf Hf Hf O Hf O O O O O Hf Hf Hf Hf O O O Hf O O O Hf O O O Hf O O O O O Hf Hf O O O O Hf O Hf O O O O Ba Ba Ba Sr O O Ba Sr O O O Ba Ba O", "tags": "0010100110000100011111110000010100001110001101101101011001100100011011102112212211121121212121122212121112211112112122112222112222121221121212211111111111111111", "positions_angstrom": [[4.132, 8.754, 6.201], [2.688, 8.373, 5.5], [10.321, 8.327, 13.187], [7.721, 10.191, 6.563], [9.821, 5.638, 11.421], [3.812, 10.216, 6.809], [1.936, 1.716, 6.32], [3.9, 2.609, 10.583], [3.916, 8.53, 12.511], [5.612, 3.394, 6.913], [0.353, 2.418, 8.41], [10.269, 0.332, 6.916], [8.254, 7.881, 8.737], [6.137, 1.433, 10.229], [8.756, 3.938, 8.172], [3.432, 5.638, 8.62], [9.342, 2.672, 9.003], [10.198, 1.416, 12.641], [1.434, 4.608, 12.604], [3.783, 10.407, 10.574], [4.228, 8.916, 11.024], [5.992, 3.98, 11.122], [0.495, 9.518, 12.308], [1.564, 6.329, 10.4], [0.407, 1.832, 6.871], [3.043, 1.366, 8.589], [9.001, 9.326, 8.72], [4.945, 4.82, 6.49], [0.233, 7.231, 5.821], [0.85, 7.058, 12.967], [9.237, 6.753, 6.259], [3.608, 7.901, 9.919], [8.638, 3.799, 6.545], [2.546, 6.866, 9.244], [3.883, 5.871, 7.065], [1.753, 7.31, 6.347], [0.92, 5.875, 11.807], [6.488, 0.204, 11.244], [1.857, 0.801, 13.84], [9.83, 2.774, 6.044], [2.514, 5.866, 6.169], [5.71, 3.415, 8.517], [5.981, 0.47, 12.77], [1.071, 0.536, 12.493], [7.04, 8.724, 6.343], [5.996, 3.522, 13.798], [9.225, 2.7, 10.598], [8.46, 1.379, 8.525], [5.451, 2.9, 10.06], [5.921, 9.209, 10.868], [4.424, 7.41, 7.089], [8.5, 6.557, 11.573], [5.634, 8.903, 5.539], [6.025, 4.688, 12.616], [8.848, 1.623, 11.78], [9.16, 6.843, 7.882], [8.917, 5.226, 5.832], [3.053, 1.252, 10.187], [7.982, 7.183, 10.18], [3.354, 1.25, 7.021], [6.888, 8.104, 7.865], [7.448, 5.64, 12.45], [7.098, 3.296, 6.248], [4.581, 2.198, 6.509], [8.854, 0.055, 7.675], [1.718, 1.212, 11.119], [8.138, 0.245, 11.278], [1.863, 7.658, 7.966], [8.872, 7.821, 12.55], [3.438, 3.758, 18.419], [4.211, 3.728, 16.894], [8.114, 7.74, 5.597], [9.247, 1.667, 24.446], [6.608, 1.579, 14.303], [8.395, 3.463, 18.548], [6.438, 1.664, 24.496], [9.248, 5.169, 24.444], [10.235, 1.275, 19.956], [1.508, 3.415, 22.685], [4.003, 8.665, 24.447], [0.774, 8.019, 17.108], [2.792, 4.844, 20.797], [9.3, 7.681, 16.652], [0.042, 10.414, 24.073], [4.862, 1.548, 19.544], [1.995, 5.199, 18.979], [3.998, 1.672, 24.442], [8.558, 5.186, 20.797], [7.875, 1.666, 22.973], [7.949, 2.353, 12.864], [4.039, 6.914, 22.488], [5.78, 4.026, 19.978], [9.254, 8.667, 24.447], [3.383, 2.731, 15.957], [1.269, 5.075, 17.085], [3.995, 5.169, 24.448], [6.437, 5.165, 24.498], [4.033, 3.422, 22.487], [9.346, 3.29, 20.356], [5.292, 6.916, 24.073], [1.646, 8.233, 18.89], [2.627, 5.167, 22.971], [4.024, 3.236, 20.393], [9.285, 7.048, 20.299], [6.977, 9.956, 16.765], [6.758, 3.416, 22.684], [0.045, 6.916, 24.069], [0.356, 3.93, 19.234], [5.43, 9.122, 17.761], [7.866, 1.783, 20.718], [10.422, 9.077, 19.971], [9.284, 3.414, 22.49], [9.934, 4.283, 17.285], [1.406, 0.192, 20.402], [7.875, 5.166, 22.973], [6.595, 2.498, 18.964], [9.287, 10.414, 22.489], [1.188, 5.166, 24.495], [8.982, 9.623, 17.651], [8.784, 10.342, 19.654], [1.188, 1.665, 24.5], [6.444, 8.667, 24.499], [6.761, 10.415, 22.681], [5.288, 3.416, 24.071], [9.291, 5.726, 16.014], [8.063, 0.753, 15.342], [6.763, 6.917, 22.687], [5.295, 10.414, 24.071], [1.511, 10.416, 22.685], [4.038, 10.412, 22.49], [7.931, 8.712, 20.697], [9.288, 6.917, 22.487], [0.667, 6.612, 19.747], [2.63, 8.667, 22.973], [2.624, 1.666, 22.974], [2.564, 1.722, 20.887], [2.502, 8.94, 20.776], [1.514, 6.918, 22.679], [7.183, 0.556, 18.536], [0.038, 3.414, 24.073], [5.555, 0.367, 15.545], [7.88, 8.666, 22.974], [1.195, 8.664, 24.496], [8.636, 6.878, 18.431], [4.382, 5.239, 16.383], [3.069, 6.898, 18.508], [2.363, 6.617, 15.45], [3.251, 3.029, 13.417], [6.017, 7.996, 13.624], [10.436, 0.515, 15.749], [4.873, 5.699, 12.981], [5.671, 3.007, 17.226], [5.887, 6.496, 18.016], [3.891, 0.694, 17.252], [2.026, 10.271, 18.552], [7.407, 8.133, 15.996], [10.115, 8.62, 14.747], [5.189, 9.577, 20.331], [9.578, 4.098, 13.842], [10.113, 2.888, 16.027]]}, "structure_after_r2SCAN": {"cell_angstrom": [10.5, 10.5, 30.0], "elements": "Si O Si O O O O O O Si O O Si O O O Si O O O Si O O O Si O O O O O Si O Si Si Si Si Si Si O O O O O Si Si O O O Si O O Si O Si Si O O Si O Si O O O O Si O O O O O Si O O Hf O O O O O O O O Hf Hf O Hf O O Hf O O O O O O O O O Hf Hf Hf Hf Hf Hf Hf O Hf O O O O O Hf Hf Hf Hf O O O Hf O O O Hf O O O Hf O O O O O Hf Hf O O O O Hf O Hf O O O O Ba Ba Ba Sr O O Ba Sr O O O Ba Ba O", "tags": "0010100110000100011111110000010100001110001101101101011001100100011011102112212211121121212121122212121112211112112122112222112222121221121212211111111111111111", "positions_angstrom": [[4.132, 8.754, 6.201], [2.688, 8.373, 5.5], [10.367, 8.642, 12.899], [7.721, 10.191, 6.563], [9.698, 5.799, 11.412], [3.812, 10.216, 6.809], [1.936, 1.716, 6.32], [3.903, 2.696, 10.561], [3.875, 8.634, 12.643], [5.612, 3.394, 6.913], [0.353, 2.418, 8.41], [10.269, 0.332, 6.916], [8.254, 7.881, 8.737], [6.111, 1.511, 10.244], [8.756, 3.938, 8.172], [3.432, 5.638, 8.62], [9.342, 2.672, 9.003], [10.136, 1.52, 12.686], [1.266, 4.814, 12.629], [3.556, 10.469, 10.714], [4.124, 8.999, 11.126], [5.988, 4.154, 11.033], [0.535, 9.769, 11.938], [1.471, 6.268, 10.278], [0.407, 1.832, 6.871], [3.043, 1.366, 8.589], [9.001, 9.326, 8.72], [4.945, 4.82, 6.49], [0.233, 7.231, 5.821], [0.858, 7.351, 12.683], [9.237, 6.753, 6.259], [3.521, 7.927, 10.034], [8.638, 3.799, 6.545], [2.546, 6.866, 9.244], [3.883, 5.871, 7.065], [1.753, 7.31, 6.347], [0.811, 6.018, 11.722], [6.444, 0.316, 11.302], [1.942, 0.984, 13.632], [9.83, 2.774, 6.044], [2.514, 5.866, 6.169], [5.71, 3.415, 8.517], [5.967, 0.651, 12.807], [1.06, 0.767, 12.339], [7.04, 8.724, 6.343], [6.043, 3.908, 13.703], [9.292, 2.736, 10.581], [8.46, 1.379, 8.525], [5.454, 2.985, 10.064], [5.795, 9.346, 10.935], [4.424, 7.41, 7.089], [8.426, 6.771, 11.564], [5.634, 8.903, 5.539], [5.919, 4.97, 12.472], [8.821, 1.702, 11.755], [9.16, 6.843, 7.882], [8.917, 5.226, 5.832], [3.008, 1.365, 10.184], [7.87, 7.264, 10.155], [3.354, 1.25, 7.021], [6.888, 8.104, 7.865], [7.307, 5.971, 12.438], [7.098, 3.296, 6.248], [4.581, 2.198, 6.509], [8.854, 0.055, 7.675], [1.615, 1.546, 10.995], [8.103, 0.31, 11.298], [1.863, 7.658, 7.966], [8.871, 8.084, 12.426], [4.085, 4.673, 17.993], [4.813, 4.551, 16.438], [8.114, 7.74, 5.597], [9.814, 2.544, 24.034], [6.616, 1.995, 14.207], [8.963, 4.225, 18.141], [7.005, 2.542, 24.084], [9.815, 6.046, 24.031], [10.745, 2.092, 19.551], [2.075, 4.293, 22.272], [4.57, 9.543, 24.035], [1.15, 8.775, 16.702], [3.367, 5.717, 20.368], [9.688, 8.252, 16.348], [0.609, 11.291, 23.66], [5.407, 2.393, 19.187], [2.539, 6.032, 18.548], [4.565, 2.549, 24.03], [9.097, 6.019, 20.421], [8.442, 2.544, 22.561], [7.85, 2.563, 12.646], [4.606, 7.792, 22.075], [6.368, 4.834, 19.567], [9.821, 9.545, 24.034], [3.926, 3.47, 15.647], [1.849, 5.764, 16.658], [4.562, 6.047, 24.035], [7.004, 6.042, 24.085], [4.6, 4.3, 22.075], [9.883, 4.133, 19.962], [5.859, 7.793, 23.661], [2.115, 9.054, 18.44], [3.194, 6.044, 22.559], [4.586, 4.099, 19.992], [9.823, 7.884, 19.92], [7.353, 10.527, 16.59], [7.325, 4.294, 22.271], [0.612, 7.793, 23.656], [0.938, 4.712, 18.87], [5.94, 9.705, 17.689], [8.406, 2.643, 20.334], [10.937, 9.883, 19.611], [9.851, 4.292, 22.077], [10.584, 4.874, 16.908], [1.914, 1.026, 20.016], [8.442, 6.044, 22.56], [7.154, 3.28, 18.56], [9.854, 11.292, 22.077], [1.756, 6.044, 24.082], [9.386, 10.277, 17.345], [9.298, 11.145, 19.308], [1.755, 2.542, 24.088], [7.011, 9.545, 24.086], [7.328, 11.292, 22.268], [5.855, 4.294, 23.658], [9.735, 6.284, 15.742], [8.228, 1.482, 15.199], [7.33, 7.795, 22.274], [5.862, 11.292, 23.659], [2.078, 11.294, 22.272], [4.605, 11.29, 22.078], [8.465, 9.544, 20.346], [9.855, 7.795, 22.074], [1.173, 7.418, 19.298], [3.198, 9.545, 22.561], [3.191, 2.544, 22.561], [3.093, 2.575, 20.453], [3.037, 9.797, 20.334], [2.081, 7.795, 22.266], [7.654, 1.304, 18.239], [0.605, 4.292, 23.661], [5.742, 0.74, 15.477], [8.447, 9.544, 22.562], [1.762, 9.542, 24.084], [9.031, 7.606, 18.145], [5.006, 6.049, 15.882], [3.533, 7.73, 18.042], [2.713, 7.262, 14.812], [3.161, 3.344, 13.272], [6.11, 8.212, 13.74], [10.736, 0.969, 15.549], [4.66, 5.879, 12.712], [6.252, 3.779, 16.788], [6.308, 7.135, 17.901], [4.288, 1.58, 17.122], [2.384, 11.102, 18.113], [7.78, 8.724, 15.754], [10.293, 9.095, 14.417], [5.771, 10.355, 20.049], [9.385, 4.301, 13.794], [10.739, 3.398, 15.721]]}, "run_times": ["melt and quench of 2 cells with the learned potential PET-MAD, 64 runs (160 atoms): 3,698 to 8,943 s each on 4 vCPUs (AMD EPYC, Intel Xeon).", "r²SCAN relaxation, 128 runs (160 atoms): 133 to 767 s each on 16 vCPUs (AMD EPYC, Intel Xeon).", "HSE06 single point, 4 runs (160 atoms): 456 to 1,087 s each on 16 vCPUs (AMD EPYC, Intel Xeon)."]}